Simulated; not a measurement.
{"formula": "Re3B", "space_group": "Cmcm", "property": "relaxed structure and ground state", "method": {"name": "r²SCANh", "program": "dft", "in_general": "The crystal is relaxed with density functional theory in a plane-wave PAW code, using r²SCANh, a hybrid of r²SCAN with a tenth of exact exchange, with spin. DFT starts from a learned potential's guess (PET-MAD or PET-OMat) where that lies near the starting structure, and from the starting structure too where the guess goes far. A few collinear magnetic orders are tried wherever a moment survives, and the relaxation keeps the starting symmetry unless such an order lowers it. All this is at 0 K, for perfectly ordered crystals, without zero-point energy, spin–orbit coupling, a Hubbard U or long-range dispersion forces. Here r²SCAN relaxes each crystal first and searches its magnetic orders. r²SCANh then relaxes it again on a coarser k-mesh, and its energy is corrected to the usual mesh by the change that r²SCAN shows between the two. That leaves an error of about 2 meV per atom in an insulator, and up to 20 in a metal. Where both functionals give a crystal no moments and a gap of over 0.15 eV, and r²SCAN shows that the coarser mesh displaces its structure, that is corrected in the same way.", "caveats": ["This is the usual orthorhombic Re₃B. A monoclinic form has been made under high pressure, of which we have no coordinates."]}, "notes": ["r²SCANh began from r²SCAN's result, and ran on a coarser k-mesh. Its energy is corrected to the usual mesh by the change that r²SCAN shows between the two, which in a metal leaves it uncertain by 5 to 20 meV per atom."], "structure": {"cell": {"a": 2.89, "b": 9.281, "c": 7.285}, "sites": [["Re", "4c", 0, 0.0762, 0.25], ["Re", "8f", 0, 0.367, 0.0644], ["B", "4c", 0, 0.7564, 0.25]], "relaxed_in": "r²SCANh", "starting_structure": "a measured one from the Crystallography Open Database", "before_relaxation": {"space_group": "Cmcm", "cell": {"a": 2.89, "b": 9.313, "c": 7.258}, "sites": [["Re", "4c", 0, 0.0738, 0.25], ["Re", "8f", 0, 0.3655, 0.062], ["B", "4c", 0, 0.756, 0.25]]}}, "values": {"volume_Å3_per_atom": 12.21, "density_g_per_cm3": 19.36, "formation_energy_eV_per_atom": -0.251, "band_gap_eV": 0.0, "magnetic_order": "none"}, "measured": ["Measured at an unlisted temperature: a = 2.890 Å, b = 9.313 Å and c = 7.258 Å (Acta Chemica Scandinavica, 1960; COD 1511311). The relaxed volume is the same. In the measured cell, the relaxed fractional coordinates put every atom within 0.03 Å of its measured place."], "notes_on_the_results": {"notes": ["Relaxed Re₃B: space group Cmcm, 8 atoms in the primitive cell, 12.21 Å³ per atom, 19.36 g/cm³", "Neighbours: Re1 has 2 B at 2.21 Å (82° apart) and 12 Re at 2.76 to 3.02 Å [1 more B at 2.97 Å]. Re2 has 3 B (2 at 2.23 and 1 at 2.56 Å, the nearest two 81° apart) and 11 Re at 2.64 to 3.02 Å. B has 8 Re (2 at 2.21, 4 at 2.23 and 2 at 2.56 Å).", "Formation energy: −0.251 eV per atom, from hcp Re (space group P6_3/mmc) and α-rhombohedral B (space group R-3m).", "Magnetism: no moments. No lower state with moments came from a search in r²SCAN, or from a start with high spins in r²SCANh.", "r²SCAN had relaxed the crystal to 12.31 Å³ per atom.", "Band gap (r²SCANh): none, so it is a metal."]}, "run_times": {"this_calculation": ["r²SCAN single point, 7 runs (8 atoms): from 8 s (108 k-points) to 20 s (960 k-points) on 4 vCPUs (Intel Xeon), summing to 91 s.", "r²SCAN relaxation, 2 runs (8 atoms): 5 s (432 k-points, 6 steps) and 6 s (864 k-points, 4 steps) on 16 vCPUs (AMD EPYC).", "r²SCANh single point, 3 runs (8 atoms, 108 k-points): from 39 s to 2.4 min (spin-polarised) on 16 vCPUs, summing to 4.9 min.", "r²SCANh relaxation (8 atoms, 108 k-points, 7 steps): 4.5 min on 16 vCPUs (AMD EPYC).", "Together these used 2.6 vCPU-hours."]}}